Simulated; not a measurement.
{"formula": "CuCo2(AsO4)2", "space_group": "P-1", "property": "dielectric response", "method": {"name": "r²SCAN+U (U = 2.3 eV on Co) finite displacements for the vibrations and the Born charges, by forces and Berry phases, and HSE06 perturbation theory for the electronic permittivity, at 0 K, in its magnetic order", "program": "dft", "known_error": "In our tests of this method on magnetic insulators in which HSE06 gave a value, most of them with a U, the electronic permittivity was typically 5% from the measured one (12 crystals, whose mean errors reached 10%), and the static one typically 7% (15, many measured at room temperature, whose mean errors reached 21%)."}, "notes": ["Perturbation theory here doesn't take r²SCAN with spin, so the electronic permittivity is HSE06's, on the same structure.", "The indices and the reflectance, at normal incidence, hold well below the gap and above the vibrations, and the polarisability is by Clausius and Mossotti's relation. A single permittivity is a mean over directions, and the single index and the reflectance follow from the mean electronic permittivity. The principal indices are listed lowest first, and the birefringence is their spread.", "Tensors have x along a and y in the plane of a and b, and a Born tensor is that of the atom at its site's listed position, with a row for each direction of the field. An element's sites are numbered in the structure's order.", "The listed frequencies are harmonic, at Γ and transverse, with each degenerate set given once. Stability away from Γ wasn't calculated.", "The remaining notes are on the crystal's structure and ground state.", "r²SCAN+U can choose the wrong magnetic order, or give one to a crystal that really has none."], "caution": "Some of these results are doubtful; see the notes after them.", "values": {"static_permittivity": 7.34, "electronic_permittivity": 3.46, "ionic_permittivity": 3.88, "refractive_index": 1.86, "principal_refractive_indices": [1.801, 1.857, 1.916], "birefringence": 0.115, "reflectance_below_the_gap": 0.09, "electronic_polarisability_Å3_per_formula_unit": 16.8, "static_permittivity_tensor": [[7.59, -0.21, 0.16], [-0.21, 7.35, 0.58], [0.16, 0.58, 7.07]], "electronic_permittivity_tensor": [[3.58, -0.06, 0.13], [-0.06, 3.47, -0.08], [0.13, -0.08, 3.31]], "born_charges_e": [{"site": "Cu", "mean": 1.89, "tensor": [[2.43, -0.11, 0.48], [0.02, 2.01, -0.33], [0.16, -0.6, 1.21]]}, {"site": "Co", "mean": 2.36, "tensor": [[2.25, 0.02, 0.06], [-0.26, 2.38, 0.01], [0.25, 0.06, 2.45]]}, {"site": "As", "mean": 3.63, "tensor": [[3.92, -0.16, -0.24], [-0.08, 3.52, -0.06], [0.11, 0.28, 3.45]]}, {"site": "O1", "mean": -1.66, "tensor": [[-1.95, 0.44, -0.1], [0.53, -1.79, 0.27], [-0.13, 0.17, -1.25]]}, {"site": "O2", "mean": -1.69, "tensor": [[-1.84, -0.33, 0.5], [-0.31, -1.36, 0.01], [0.3, 0.11, -1.87]]}, {"site": "O3", "mean": -1.73, "tensor": [[-2.38, -0.03, -0.27], [0, -1.58, 0.34], [-0.35, 0.32, -1.24]]}, {"site": "O4", "mean": -1.85, "tensor": [[-1.23, 0.12, -0.19], [0.1, -2.17, -0.4], [-0.26, -0.64, -2.15]]}], "infrared_active_frequencies_cm-1": [112, 168, 186, 199, 233, 241, 248, 281, 314, 336, 411, 475, 503, 560, 756, 768, 802, 855], "permittivity_that_each_adds": [0.08, 0.24, 0.3, 0.19, 0.52, 0.22, 0.46, 0.16, 0.04, 0.04, 0.32, 0.24, 0.35, 0.13, 0.18, 0.23, 0.07, 0.11], "other_optical_frequencies_cm-1": [102, 124, 159, 160, 184, 213, 249, 280, 341, 376, 409, 450, 509, 521, 755, 787, 829, 863], "highest_polar_longitudinal_frequency_cm-1": 911}, "structure": {"cell": {"a": 5.038, "b": 5.325, "c": 6.673, "alpha": 70.48, "beta": 86.47, "gamma": 68.42}, "sites": [["Cu", "1a", 0, 0, 0], ["Co", "2i", 0.2774, 0.2358, 0.3226], ["As", "2i", 0.3655, 0.3575, 0.7837], ["O", "2i", 0.1402, 0.6907, 0.6595], ["O", "2i", 0.2336, 0.2054, 0.0147], ["O", "2i", 0.3108, 0.6323, 0.1629], ["O", "2i", 0.405, 0.1521, 0.6281]], "relaxed_in": "r²SCAN+U (U = 2.3 eV on Co)", "starting_structure": "a calculated one from the Open Quantum Materials Database"}, "ground_state": {"method": "r²SCAN+U", "program": "dft", "energy_above_hull_meV_per_atom": 0, "magnetic_order": "antiferromagnetic"}, "notes_on_the_results": {"notes": ["Of the 3.88 that the ions add to the mean permittivity, 0.52 comes from the vibration at 233 cm⁻¹ (kinetic energy 55% O, 29% Co and 16% Cu), 0.46 from that at 248 cm⁻¹ (58% O, 19% Cu and 19% Co) and 0.35 from that at 503 cm⁻¹ (86% O). The lowest vibration that adds 0.1 or more is at 168 cm⁻¹ (60% O, 22% Cu and 16% Co), and adds 0.24. The polar vibrations' mean frequency, weighted by what each adds and taken over inverse squares, is 272 cm⁻¹. That leaves out those under 168 cm⁻¹, which together add only 0.08.", "The lowest optical vibration's kinetic energy is 45% O, 27% Co and 27% As, and the highest one's 87% O and 13% As.", "Where the gap without exact exchange is narrow or closed, as it is here, HSE06's electronic permittivity can be far off.", "The structure's symmetry forbids piezoelectricity.", "For comparison, the crystal was relaxed again and calculated wholly in PBEsol, with a U of 3.32 eV on Co and 7 eV on Cu. Its volume there is 0.1% smaller. Its gap on the k-mesh is then 1.37 eV. That gives a mean electronic permittivity of 4.37 and a static one of 8.53, with the lowest vibration at 98 cm⁻¹. That relaxation, and any run in PBEsol with phonons or Berry phases, count in this record's times, but not in its values.", "The remaining notes are on the crystal's structure and ground state.", "The crystal has moments on Cu, which has no U, and in our tests on such compounds the gap in r²SCAN+U was typically a third of HSE06's."]}, "run_times": {"this_property": ["r²SCAN+U finite-difference Γ-point phonons with their ground state (26 atoms, 50 k-points, spin-polarised): 13 min on 16 vCPUs (AMD EPYC).", "r²SCAN+U single point with Berry-phase polarisation, 40 runs (26 atoms, 108 k-points, spin-polarised): 21 s to 3.3 min each on 16 vCPUs, summing to 53 min.", "HSE06 single point (26 atoms, 16 k-points, spin-polarised): 10 min on 16 vCPUs (AMD EPYC).", "HSE06 DFPT permittivity and Born charges with their ground state (26 atoms, 16 k-points, further k-points of its own for the field's response, spin-polarised): 7.0 min on 32 vCPUs (AMD EPYC).", "PBEsol+U single point, 3 runs (26 atoms, spin-polarised): from 10 s (32 k-points) to 32 s (160 k-points) on 16 vCPUs (AMD EPYC), summing to 52 s.", "PBEsol+U search for the lowest filling of the orbitals (26 atoms, 9 k-points, spin-polarised, light settings): 76 s on 4 vCPUs (AMD EPYC).", "PBEsol+U relaxation (26 atoms, 32 k-points, spin-polarised, 6 steps): 19 s on 16 vCPUs (AMD EPYC).", "PBEsol+U single point with band energies, 3 runs (26 atoms, 160 k-points, spin-polarised): from 27 s (bands at 15 k-points) to 47 s (bands at 131 k-points) on 16 vCPUs (AMD EPYC), summing to 1.8 min.", "PBEsol+U DFPT Γ-point phonons, permittivity and Born charges with their ground state (26 atoms, 72 k-points, 480-point k-mesh for the field's response in a reduced basis, spin-polarised): 57 min on 32 vCPUs (Intel Xeon).", "Together these used 55 vCPU-hours."]}}